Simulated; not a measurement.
{"series": "Ions by the loss of H from Mo(iPrCp)ₙH, in the gas", "what_changes": "the number of iPrCp ligands, n", "about": "These values are gathered from the members' own records, and the series may have further members that aren't given here. A pair of members is compared in the methods that have both. The methods disagree on it if two put it in opposite orders, each by more than any stated margin, and it's otherwise too close to tell if one is within that margin. Signs are counted likewise. A percentage is null where the mean size is within the margin. Agreement between methods doesn't show that they're right.", "quantities": [{"quantity": "the threshold at 0 K of dissociative attachment, with the electron on what is lost, in eV", "methods_and_checks": ["A threshold is the least energy that an electron has to bring for the parts at rest, with no barrier or resonance calculated, and a negative one means that the step gives out energy. Single points in PySCF, in a triple-zeta basis with diffuse functions (quadruple zeta for CCSD(T)), on ωB97X-D3(BJ) structures, with a shared spin–orbit shift and, unless the value is vertical, zero-point energy. A member may never have been made. Each ion has the lowest form that any start reached. Other isomers weren't searched for, and may lie lower. Thresholds of attachment aren't checked against measurements."], "members": [{"member": "e⁻ + MoH → Mo + H⁻", "ωB97M-V": 1.6, "PBE0-D3(BJ)": 1.67, "r²SCAN-D4": 1.62, "B2GP-PLYP-D3(BJ)": 1.81, "CCSD(T)": 1.6}, {"member": "e⁻ + Mo(iPrCp)H → Mo(iPrCp) + H⁻", "note": "The quintet of Mo(iPrCp)H lies too close to its triplet to be sure of its spin.", "ωB97M-V": 2.44, "PBE0-D3(BJ)": 2.47, "r²SCAN-D4": 2.36, "B2GP-PLYP-D3(BJ)": 2.74}, {"member": "e⁻ + Mo(iPrCp)2H → Mo(iPrCp)2 + H⁻", "ωB97M-V": 1.86, "PBE0-D3(BJ)": 1.98, "r²SCAN-D4": 1.96, "B2GP-PLYP-D3(BJ)": 2.19}], "agreement": {"margin": 0.05, "all methods": {"on_each_member's_sign": {"agree": 3, "disagree": 0}, "on_each_pair's_order": {"agree": 3, "disagree": 0}}, "PBE0-D3(BJ) against ωB97M-V": {"on_each_member's_sign": {"agree": 3, "disagree": 0}, "on_each_pair's_order": {"agree": 3, "disagree": 0}, "mean_difference": 0.0733, "mean_absolute_difference_as_percent_of_the_mean_size": 3.7, "mean_absolute_difference_in_changes_between_members_as_percent_of_their_mean_size": 10.7}, "r²SCAN-D4 against ωB97M-V": {"on_each_member's_sign": {"agree": 3, "disagree": 0}, "on_each_pair's_order": {"agree": 3, "disagree": 0}, "mean_difference": 0.0133, "mean_absolute_difference_as_percent_of_the_mean_size": 3.4, "mean_absolute_difference_in_changes_between_members_as_percent_of_their_mean_size": 21.4}, "B2GP-PLYP-D3(BJ) against ωB97M-V": {"on_each_member's_sign": {"agree": 3, "disagree": 0}, "on_each_pair's_order": {"agree": 3, "disagree": 0}, "mean_difference": 0.28, "mean_absolute_difference_as_percent_of_the_mean_size": 14.2, "mean_absolute_difference_in_changes_between_members_as_percent_of_their_mean_size": 14.3}}}, {"quantity": "the threshold at 0 K of dissociative ionisation, in eV", "methods_and_checks": ["A threshold is the least energy that an electron has to bring for the parts at rest, with no barrier or resonance calculated, and a negative one means that the step gives out energy. Single points in PySCF, in a triple-zeta basis with diffuse functions (quadruple zeta for CCSD(T)), on ωB97X-D3(BJ) structures, with a shared spin–orbit shift and, unless the value is vertical, zero-point energy. A member may never have been made. Each ion has the lowest form that any start reached. Other isomers weren't searched for, and may lie lower. The check that follows covers only the members that are marked as within it. On 16 measured thresholds of dissociative ionisation (of halomethanes, three hydrides and three carbonyls), ωB97M-V is off by a mean of 0.25 eV (2.1%), which passes the limit of 3% that was set beforehand, as do its trends."], "members": [{"member": "e⁻ + MoH → Mo⁺ + H + 2 e⁻", "ωB97M-V": 9.28, "PBE0-D3(BJ)": 9.45, "r²SCAN-D4": 9.78, "B2GP-PLYP-D3(BJ)": 9.29, "CCSD(T)": 9.41}, {"member": "e⁻ + Mo(iPrCp)H → Mo(iPrCp)⁺ (rearranged) + H + 2 e⁻", "note": "Mo(iPrCp)⁺ has 1 new Mo–C contact at a bonding distance (2.53 Å). So this value isn't comparable with an intact ion's. The quintet of Mo(iPrCp)H lies too close to its triplet to be sure of its spin.", "ωB97M-V": 8.63, "PBE0-D3(BJ)": 8.54, "r²SCAN-D4": 8.66, "B2GP-PLYP-D3(BJ)": 8.56}, {"member": "e⁻ + Mo(iPrCp)2H → Mo(iPrCp)2⁺ + H + 2 e⁻", "ωB97M-V": 8.24, "PBE0-D3(BJ)": 8.12, "r²SCAN-D4": 8.24, "B2GP-PLYP-D3(BJ)": 8.37}], "agreement": {"margin": 0.05, "all methods": {"on_each_member's_sign": {"agree": 3, "disagree": 0}, "on_each_pair's_order": {"agree": 3, "disagree": 0}}, "PBE0-D3(BJ) against ωB97M-V": {"on_each_member's_sign": {"agree": 3, "disagree": 0}, "on_each_pair's_order": {"agree": 3, "disagree": 0}, "mean_difference": -0.0133, "mean_absolute_difference_as_percent_of_the_mean_size": 1.5, "mean_absolute_difference_in_changes_between_members_as_percent_of_their_mean_size": 27.9}, "r²SCAN-D4 against ωB97M-V": {"on_each_member's_sign": {"agree": 3, "disagree": 0}, "on_each_pair's_order": {"agree": 3, "disagree": 0}, "mean_difference": 0.177, "mean_absolute_difference_as_percent_of_the_mean_size": 2.0, "mean_absolute_difference_in_changes_between_members_as_percent_of_their_mean_size": 48.1}, "B2GP-PLYP-D3(BJ) against ωB97M-V": {"on_each_member's_sign": {"agree": 3, "disagree": 0}, "on_each_pair's_order": {"agree": 3, "disagree": 0}, "mean_difference": 0.0233, "mean_absolute_difference_as_percent_of_the_mean_size": 0.8, "mean_absolute_difference_in_changes_between_members_as_percent_of_their_mean_size": 19.2}}}, {"quantity": "the threshold at 0 K of dissociative attachment, with the electron on what remains, in eV", "methods_and_checks": ["A threshold is the least energy that an electron has to bring for the parts at rest, with no barrier or resonance calculated, and a negative one means that the step gives out energy. Single points in PySCF, in a triple-zeta basis with diffuse functions (quadruple zeta for CCSD(T)), on ωB97X-D3(BJ) structures, with a shared spin–orbit shift and, unless the value is vertical, zero-point energy. A member may never have been made. Each ion has the lowest form that any start reached. Other isomers weren't searched for, and may lie lower. Thresholds of attachment aren't checked against measurements."], "members": [{"member": "e⁻ + MoH → Mo⁻ + H", "ωB97M-V": 1.75, "PBE0-D3(BJ)": 1.91, "r²SCAN-D4": 1.98, "B2GP-PLYP-D3(BJ)": 1.75, "CCSD(T)": 1.62}, {"member": "e⁻ + Mo(iPrCp)H → Mo(iPrCp)⁻ + H", "note": "The quintet of Mo(iPrCp)H lies too close to its triplet to be sure of its spin.", "ωB97M-V": 2.23, "PBE0-D3(BJ)": 2.09, "r²SCAN-D4": 1.97, "B2GP-PLYP-D3(BJ)": 2.3}, {"member": "e⁻ + Mo(iPrCp)2H → Mo(iPrCp)2⁻ + H", "ωB97M-V": 2.11, "PBE0-D3(BJ)": 2.04, "r²SCAN-D4": 2.07, "B2GP-PLYP-D3(BJ)": 1.9}], "agreement": {"margin": 0.05, "all methods": {"on_each_member's_sign": {"agree": 3, "disagree": 0}, "on_each_pair's_order": {"agree": 1, "disagree": 1, "too_close_to_tell": 1}}, "PBE0-D3(BJ) against ωB97M-V": {"on_each_member's_sign": {"agree": 3, "disagree": 0}, "on_each_pair's_order": {"agree": 2, "disagree": 0, "too_close_to_tell": 1}, "mean_difference": -0.0167, "mean_absolute_difference_as_percent_of_the_mean_size": 6.1, "mean_absolute_difference_in_changes_between_members_as_percent_of_their_mean_size": 62.5}, "r²SCAN-D4 against ωB97M-V": {"on_each_member's_sign": {"agree": 3, "disagree": 0}, "on_each_pair's_order": {"agree": 1, "disagree": 1, "too_close_to_tell": 1}, "mean_difference": -0.0233, "mean_absolute_difference_as_percent_of_the_mean_size": 8.7, "mean_absolute_difference_in_changes_between_members_as_percent_of_their_mean_size": 102.1}, "B2GP-PLYP-D3(BJ) against ωB97M-V": {"on_each_member's_sign": {"agree": 3, "disagree": 0}, "on_each_pair's_order": {"agree": 3, "disagree": 0}, "mean_difference": -0.0467, "mean_absolute_difference_as_percent_of_the_mean_size": 4.6, "mean_absolute_difference_in_changes_between_members_as_percent_of_their_mean_size": 58.3}}}]}